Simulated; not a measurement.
{"formula": "CaRh4B4", "space_group": "P4_2/n", "property": "electric field gradients and quadrupole couplings", "method": {"name": "r²SCAN", "program": "dft", "known_error": "In our tests on 74 crystals, 83 quadrupole couplings of various elements lay typically 10% from the measured ones, and within 25% four times in five, though small ones can be far off."}, "notes": ["The gradients are for atoms at rest. Vzz is the tensor's principal value of largest size. A coupling is the size of eQVzz/h, for the isotope's tabulated quadrupole moment Q (Stone, IAEA, INDC(NDS)-0833, 2021)."], "caution": "Some of these results are doubtful; see the notes after them.", "values": {"sites": {"Ca": {"Vzz_1e21_V_per_m2": 3.25, "asymmetry": 0.0, "isotope": "43Ca", "quadrupole_coupling_size_MHz": 3.2, "highest_NQR_line_MHz": 0.687}, "Rh": {"Vzz_1e21_V_per_m2": 5.1, "asymmetry": 0.57}, "B": {"Vzz_1e21_V_per_m2": 1.4, "asymmetry": 0.57, "Vzz_axis": "at right angles to c", "isotope": "11B", "quadrupole_coupling_size_MHz": 1.37, "highest_NQR_line_MHz": 0.723}}}, "structure": {"origin_choice": 2, "cell": {"a": 7.433, "c": 4.03}, "sites": [["Ca", "2a", 0.25, 0.25, 0.25], ["Rh", "8g", 0.1007, 0.6352, 0.1401], ["B", "8g", 0.0429, 0.9128, 0.1414]], "relaxed_in": "r²SCAN", "starting_structure": "a calculated one from the Alexandria database"}, "ground_state": {"method": "r²SCAN", "program": "dft", "energy_above_hull_meV_per_atom": 11, "magnetic_order": "none"}, "notes_on_the_results": {"notes": ["By Löwdin's projections, B's p orbital along the axis of Vzz holds 0.74 electrons, and the two across it 0.89 each on average. These counts move charge from anions to cations, so they compare only between sites with like neighbours, and to about 0.03 electron. In our tests an imbalance of under 0.2 electron followed the gradient poorly.", "At Ca and Rh, a coarser mesh of k-points may change the gradient by up to a quarter, or by 0.04 × 10²¹ V/m² where it is small."]}, "run_times": {"this_property": ["r²SCAN single point with electric field gradients, 2 runs (18 atoms): 9 s (400 k-points) and 15 s (792 k-points) on 16 vCPUs (AMD EPYC).", "r²SCAN single point (18 atoms, 400 k-points): 17 s on 16 vCPUs (AMD EPYC).", "Together these used 11 vCPU-minutes."]}}